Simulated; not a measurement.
{"formula": "Cs3Rb2NaCl6", "space_group": "C2/m", "property": "spin–orbit splittings at the band edges", "method": {"name": "r²SCAN with spin–orbit coupling", "program": "dft", "known_error": "In our tests on 11 semiconductors with no atom heavier than tellurium, r²SCAN's split-off energies were typically 5% under the measured ones (in Carrier and Wei, arXiv:cond-mat/0403409), while its gaps are usually too narrow, and its spin splittings have had only one test against measurement (Sakano et al., arXiv:1205.3005)."}, "notes": ["The bands, and so the gap, were made self-consistent with spin–orbit coupling, with no atom moved.", "The crystal has an inversion, which with time reversal keeps every level twofold, so no band's spins are split.", "The remaining notes are on the crystal's structure and ground state.", "The gap of a halide in r²SCAN+rVV10 is typically 25 to 35% too narrow, by our tests."], "caution": "Some of these results are doubtful; see the notes after them.", "values": {"r²SCAN_gap_without_the_coupling_eV": 5.48, "r²SCAN_gap_with_the_coupling_eV": 5.44, "valence_top_at": "Γ", "conduction_bottom_at": "Γ", "valence_spin_splitting_meV": 0, "valence_spin_splitting_coefficient_α_eV_Å": 0, "conduction_spin_splitting_meV": 0, "conduction_spin_splitting_coefficient_α_eV_Å": 0}, "structure": {"cell": {"a": 8.017, "b": 13.804, "c": 8.132, "beta": 109.16}, "sites": [["Cs", "2a", 0, 0, 0], ["Cs", "4g", 0, 0.3253, 0], ["Rb", "4h", 0, 0.1648, 0.5], ["Na", "2d", 0, 0.5, 0.5], ["Cl", "4i", 0.2673, 0, 0.7274], ["Cl", "8j", 0.2244, 0.3467, 0.7158]], "relaxed_in": "r²SCAN+rVV10", "starting_structure": "a calculated one from the Alexandria database"}, "ground_state": {"method": "r²SCAN+rVV10", "program": "dft", "energy_above_hull_meV_per_atom": 53, "magnetic_order": "none"}, "notes_on_the_results": {"notes": ["Without the coupling, the valence edge at Γ has three levels within 45 meV. With it, the second pair of levels there lies 32 meV lower than the first, and the third 108 meV lower. The closest fit to one threefold level has a split-off energy of 87 meV. That doesn't count as a value, since without the coupling another level lies only 32 meV beyond them, and may be among those pairs.", "Without the coupling, the conduction edge isn't a threefold level that lies clear of the other bands, so it gets no split-off energy."]}, "run_times": {"this_property": ["r²SCAN single point, 2 runs (12 atoms): 7 s (3×3×3 k-mesh) and 26 s (96 k-points) on 4 vCPUs.", "r²SCAN single point with band energies (12 atoms, 3×3×3 k-mesh, bands at 80 k-points): 9 s on 16 vCPUs (Intel Xeon).", "r²SCAN single point with band energies (12 atoms, 3×3×3 k-mesh, bands at 5 k-points): 6 s on 4 vCPUs (AMD EPYC).", "r²SCAN+SOC single point with band energies (12 atoms, 3×3×3 k-mesh, with a search for the band edges over many further k-points): 15 s on 16 vCPUs (Intel Xeon).", "Together these used 9.0 vCPU-minutes."]}}